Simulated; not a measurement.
{"formula": "LaF3", "space_group": "P6_3/mmc", "property": "refractive index and optical absorption", "method": {"name": "r²SCAN by independent particles, moved to HSE06's gap, without excitons, local fields, phonons or spin–orbit coupling", "program": "dft", "known_error": "In our tests on 54 crystals with direct gaps over 1.2 eV, it missed the refractive index measured below the gap by 3% on average, while Abbe numbers were about a quarter too high, and absorption near the edge was often only half the measured."}, "notes": ["r²SCAN misplaces the f levels of La, so the transitions from or to them are unreliable.", "The onsets rest on HSE06's gap, which is too narrow in such halides, and leave out excitons, which lower a real edge and so take back part of that error. In our tests on five, that gap lay from 1.5 eV under the measured edge of absorption to 0.3 above it.", "The remaining notes are on the crystal's structure and ground state.", "A real form can lie above another if it is made at high pressure or temperature. DFT can also misrank two forms, as r²SCAN puts rutile above anatase, and hcp Co above bcc.", "The gap of a halide in r²SCAN is typically 25 to 35% too narrow, by our tests."], "caution": "Some of these results are doubtful; see the notes after them.", "values": {"refractive_index_at_long_wavelengths": 1.59, "electronic_permittivity": 2.52, "refractive_index_at_589_nm": 1.59, "refractive_index_at_589_nm_by_polarisation": {"across c": 1.59, "along c": 1.6}, "birefringence_at_long_wavelengths": 0.006, "birefringence_at_589_nm": 0.007, "abbe_number": 100, "onset_of_direct_absorption_at_1_per_μm_eV": 9.62, "onset_above_band_gap_eV": 0.16, "onset_of_direct_absorption_at_10_per_μm_eV": 9.86, "direct_absorption_at_589_nm_per_μm": 0, "efficiency_of_an_ideal_solar_cell_0.5_μm_thick_by_direct_absorption_percent": 0.0}, "measured": ["Measured on LaF3 (P-3c1): refractive index 1.615 (single crystal, at 442 nm, 300 K).", "Measured on LaF3 (P-3c1): refractive index 1.6 (single crystal, at 1064 nm, in the basal plane).", "Measured on LaF3 (P-3c1): refractive index 1.6487 (at 253.65 nm, along c).", "Measured on LaF3 (P-3c1): refractive index 1.6 (single crystal, at 550 nm, birefringent).", "Measured on LaF3 (P-3c1): refractive index 1.6118 (at 404.65 nm, along c).", "Measured on LaF3 (P-3c1): refractive index 1.615 (single crystal, at 442 nm, in the basal plane, 300 K).", "Measured on LaF3 (hexagonal, P-3c1): refractive index 1.599 (single crystal, at 589 nm, along c, 298 K)."], "structure": {"cell": {"a": 4.159, "c": 7.341}, "sites": [["La", "2c", "1/3", "2/3", 0.25], ["F", "2b", 0, 0, 0.25], ["F", "4f", "1/3", "2/3", 0.58]], "relaxed_in": "r²SCAN", "starting_structure": "a calculated one from the Materials Project"}, "ground_state": {"method": "r²SCAN", "program": "dft", "energy_above_hull_meV_per_atom": 19, "magnetic_order": "none"}, "notes_on_the_results": {"notes": ["Every transition is moved up by 2.63 eV, which makes the least direct gap 9.48 eV, as in HSE06. That is also its band gap, to within 0.02 eV.", "The transition across r²SCAN's least direct gap, at Γ, is weak: its Kane energy 2|p|²/m is 0.03 eV, as a mean over polarisations (0.05 across c and 0.00 along c). That is summed over the 6 transitions within about 0.03 eV of the lowest. The first transition at that point whose mean Kane energy is 1 eV or more lies 2.06 eV higher.", "Some polarisation reaches 1 per μm at 9.60 eV, and at 9.73 eV all of them do, a spread of 0.13 eV. By axis, it is first reached at 9.73 eV across c and 9.60 eV along c.", "Up to 16 eV, the mean ε₂, smoothed, has peaks of 1.6 at 10.1 eV, 4.0 at 12.5 eV and 4.6 at 13.3 eV.", "Spin–orbit coupling, which is left out, narrows the band gap by 0.09 eV, and may move the onsets by as much.", "The remaining notes are on the crystal's structure and ground state.", "The crystal lies 19 meV per atom above another structure of this formula, a measured one (COD 9017319) in space group P-3c1."]}, "run_times": {"this_property": ["HSE06 single point with band energies (8 atoms, 75 k-points, bands at 1 k-point): 8 s on 16 vCPUs (AMD EPYC).", "r²SCAN single point with independent-particle optics, 2 runs (8 atoms, 196 k-points): 5 s (1 k-point for the optics, 43 empty bands) and 2.5 min (52 empty bands) on 4 vCPUs (AMD EPYC).", "Together these used 12 vCPU-minutes."]}}